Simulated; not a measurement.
{"formula": "HfZn2", "space_group": "Fd-3m", "property": "relaxed structure and formation energy", "method": {"name": "r²SCAN", "program": "dft", "known_error": "On alloys and other crystals with few anions or none in our tests, it missed measured formation enthalpies by 0.05 eV per atom and volumes by 1.5% on average."}, "notes": ["A learned potential took the relaxation's first steps, and DFT finished it. No distortion of lower symmetry was looked for, except any that an order of spins or orbitals brings, so the crystal may be unstable against one.", "The values with spin–orbit coupling rest on a further run, with no atom moved and the spins started along c. All the others leave it out.", "The hull is built from a list of measured and predicted phases of these elements, in the same method. Most of those were relaxed by a learned potential and then loosely by DFT, which in a few left the potential's cell as it was.", "In our tests the cohesive energies of 22 transition metals missed by 0.4 eV per atom on average, and a compound carries its elements' errors in proportion.", "The states at the Fermi level are averaged over about 0.1 eV.", "The formation energy is relative to hcp Hf and hcp Zn.", "r²SCAN can give a metal moments that are too large, or that the real one lacks, and can choose the wrong order."], "structure": {"origin_choice": 2, "cell": {"a": 7.287}, "sites": [["Hf", "8a", 0.125, 0.125, 0.125], ["Zn", "16d", 0.5, 0.5, 0.5]], "relaxed_in": "r²SCAN", "before_relaxation": {"source": "a measured one from the Crystallography Open Database", "space_group": "Fd-3m", "origin_choice": 2, "cell": {"a": 7.32}, "sites": [["Hf", "8a", 0.125, 0.125, 0.125], ["Zn", "16d", 0.5, 0.5, 0.5]]}}, "values": {"formation_energy_eV_per_atom": -0.288, "energy_above_hull_meV_per_atom": 0, "cohesive_energy_eV_per_atom": 3.39, "band_gap_eV": 0.0, "states_at_fermi_level_per_eV_per_atom": 0.45, "unenhanced_sommerfeld_coefficient_mJ_per_K2_per_mol_of_atoms": 1.05, "density_g_per_cm3": 10.62, "volume_Å3_per_atom": 16.12, "magnetic_order": "ferromagnetic", "kind_of_order_is_decided_in_this_method": true, "net_moment_μB_per_formula_unit": 1.03, "formation_energy_with_spin_orbit_eV_per_atom": -0.286, "band_gap_with_spin_orbit_eV": 0.0, "states_at_fermi_level_with_spin_orbit_per_eV_per_atom": 0.45, "dimensions_of_bonding": 3, "is_polar": false, "nearest_neighbours_Å": {"Zn–Zn": 2.58, "Hf–Zn": 3.02}, "neighbours": {"Hf": "12 Zn at 3.02 Å and 4 Hf at 3.16 Å", "Zn": "6 Zn at 2.58 Å and 6 Hf at 3.02 Å [icosahedron]"}, "lowest_mixture_of_other_formulas": [{"formula": "Hf2Zn3", "space_group": "Cmcm", "share_of_atoms": 0.556, "formation_energy_eV_per_atom": -0.25, "structure_is_from": "Alexandria"}, {"formula": "HfZn3", "space_group": "P6_3/mmc", "share_of_atoms": 0.444, "formation_energy_eV_per_atom": -0.234, "structure_is_from": "the Materials Project"}], "energy_above_that_mixture_meV_per_atom": -45}, "measured": ["Measured at an unlisted temperature: a = 7.320 Å (Zeitschrift für Naturforschung B 36, 1547, 1981; COD 7221109). The relaxed volume is 1.4% smaller.", "Measured: Sommerfeld coefficient 6.6 mJ/(K²·mol of atoms) (MgCu2 type, low-temperature heat capacity).", "Measured: Sommerfeld coefficient 6.6 mJ/(K²·mol of atoms) (cubic Laves phase (MgCu2 type), zero field, heat-pulse calorimetry).", "Measured: band gap 0 eV (cubic Laves, MgCu2 type, a metal, no gap).", "Measured: volume 16.34 Å³/atom (diffraction)."], "notes_on_the_results": {"notes": ["Another structure of this formula, one from the Materials Project in space group P6_3/mmc, lies 1 meV per atom above the crystal, which counts as a tie, and has nearly the same volume.", "The relaxed crystal is itself among the listed phases, one from the Materials Project, and the Materials Project or the COD lists a sample in its space group."]}, "run_times": {"relaxation_and_ground_state": ["r²SCAN single point, 7 runs: from 2 s (6 atoms, 8×8×8 k-mesh, light settings) to 59 s (12 atoms, 256 k-points, spin-polarised, light settings) on 4 vCPUs, summing to 2.8 min.", "r²SCAN single point, 4 runs (spin-polarised): from 27 s (24 atoms, 128 k-points, light settings) to 96 s (24 atoms, 240 k-points) on 16 vCPUs, summing to 3.1 min.", "r²SCAN relaxation (6 atoms, 432 k-points, spin-polarised, 4 steps): 55 s on 4 vCPUs (Intel Xeon).", "r²SCAN relaxation, 2 runs (spin-polarised): 42 s (12 atoms, 196 k-points, 7 steps) and 97 s (24 atoms, 108 k-points, 6 steps) on 16 vCPUs (AMD EPYC).", "r²SCAN single point with band energies (6 atoms, 1,024 k-points, bands at 96 k-points, spin-polarised): 53 s on 4 vCPUs (Intel Xeon).", "r²SCAN single point with density of states (6 atoms, 6×6×6 k-mesh, 12×12×12 k-mesh for the density of states, spin-polarised): 10 s on 4 vCPUs (AMD EPYC).", "r²SCAN+SOC single point with density of states (6 atoms, 6×6×6 k-mesh, 12×12×12 k-mesh for the density of states): 35 s on 16 vCPUs (AMD EPYC).", "Together these used 1.9 vCPU-hours."]}}